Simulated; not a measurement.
{"formula": "AlV2Te4", "space_group": "Fd-3m", "property": "magnetic ground state among collinear orders", "method": {"name": "r²SCAN+rVV10", "program": "dft", "known_error": "On metals of V to Ni other than oxides and halides in our tests, it told rightly whether a magnet has a net moment or is an antiferromagnet in 82 of 96, made strong magnets' net moments 14% too large on average, and gave moments to 13 of 22 that have no magnetic order. Its competing phases and elements may have used any of our builds. Put on one zero, their energies agreed within 0.13 meV per atom in nine of ten, but about one magnetic run in fifty ended in another state."}, "notes": ["The moments are spins alone, and a site's is that within a sphere whose radius is about 0.4 of its atom's shortest bond.", "The values with spin–orbit coupling rest on a further run, with no atom moved and the spins started along c. All the others leave it out.", "The polarisation is averaged over about 0.1 eV.", "r²SCAN+rVV10 can give a metal moments that are too large, or that the real one lacks, and can choose the wrong order."], "caution": "Some of these results are doubtful; see the notes after them.", "values": {"magnetic_order": "ferromagnetic", "kind_of_order_is_decided_in_this_method": true, "net_moment_μB_per_formula_unit": 5.0, "magnetisation_T": 0.31, "site_moments_μB": {"Al": 0.05, "V": 2.4, "Te": -0.09}, "spin_polarisation_at_fermi_level_percent": 100, "whole_band_gap_of_the_insulating_spin_eV": 0.25, "with_spin_orbit": {"sizes_of_spin_moments_μB": {"V": 2.41}, "net_spin_moment_μB_per_formula_unit": 5.08}, "without_it_on_the_same_k_points": {"sizes_of_spin_moments_μB": {"V": 2.4}, "net_spin_moment_μB_per_formula_unit": 5.0}, "list_of_orders": [{"order": "parallel spins", "energy_meV_per_magnetic_atom": 0}, {"order": "spins opposed in 1/4 of the V–V pairs at 4.06 Å and half at 7.03 Å", "energy_meV_per_magnetic_atom": 33}, {"order": "spins opposed in 2/3 of the V–V pairs at 4.06 Å and 1/3 at 7.03 Å", "energy_meV_per_magnetic_atom": 44}, {"order": "spins opposed in 1/3 of the V–V pairs at 4.06 Å and 2/3 at 7.03 Å", "energy_meV_per_magnetic_atom": 49}]}, "structure": {"origin_choice": 2, "cell": {"a": 11.474}, "sites": [["Al", "8a", 0.125, 0.125, 0.125], ["V", "16d", 0.5, 0.5, 0.5], ["Te", "32e", 0.2573, 0.2573, 0.2573]], "relaxed_in": "r²SCAN+rVV10", "starting_structure": "a calculated one from the Alexandria database"}, "ground_state": {"method": "r²SCAN+rVV10", "program": "dft", "energy_above_hull_meV_per_atom": 26}, "notes_on_the_results": {"notes": ["By their coarse meshes of k-points, the list's energies can be several meV off.", "This is the lowest state found from six collinear starts. The list's distances and energies, per V, are from rougher runs with fewer k-points, on the structure relaxed from parallel spins. With the two compared states relaxed and with the full k-points, the best other state lies 11.5 meV per V higher. The list leaves out further states, from +54 up.", "The best other state, which lay at +33 meV per V in the rougher runs, has relaxed into a structure that differs from the ground state's by shifts of up to 0.17 Å. A start with parallel spins that is relaxed from there reaches no clearly lower form.", "The V ions lie on a symmetry axis and, by a rough count from the net moment, may have their d level partly filled, and no run started from a Jahn–Teller distortion that alternates from ion to ion. So r²SCAN+rVV10 could have missed a gap that needs such a distortion, or an order of the orbitals or charges.", "It is a half-metal, with its gap in the minority spin.", "Spin–orbit coupling takes the ground state's density of states at the Fermi level from 0.29 to 0.02 per eV per atom."]}}